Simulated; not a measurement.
{"formula": "NiUO4", "space_group": "Imma", "property": "infrared spectrum", "method": {"name": "r²SCAN+U (U = 2.4 eV on Ni and 1 eV on uranium), from the harmonic vibrations at Γ and the Born charges, with those charges from Berry phases, and with the electronic permittivity in HSE06", "program": "dft", "known_error": "In our tests of r²SCAN on 200 measured infrared and Raman lines of 41 crystals, half of the frequencies were within 1.6% and nine in ten within 7%, soft ones worst, but no intensity was compared with a measurement; none of those tests was on a magnet."}, "notes": ["In our tests HSE06's electronic permittivity was 5% below the measured one in MnO, and 7 to 25% below PBEsol+U's in four oxides.", "By symmetry, the optical modes are 5Ag + 2B1g + 4B2g + 4B3g, seen in Raman spectra alone; 6B1u + 5B2u + 4B3u, seen in infrared spectra alone; and 3Au, seen in neither.", "Only a few kinds of bond are examined in naming a mode's motion, so it may also stretch others.", "The magnetic order has less symmetry than the atoms, and the modes are averaged over its domains, so any splitting that it causes is left out.", "The lines are at their harmonic, transverse frequencies. Stability away from Γ wasn't calculated. Intensities are areas, averaged over directions and for a mole of the formula as it's written. A relative one has the largest as 100, and is null where symmetry forbids the line. Brackets give the direction of the field that is absorbed. Only the main shares of the kinetic energy are given.", "The values leave out spin–orbit coupling.", "The remaining notes are on the crystal's structure and ground state.", "In our tests on oxides of divalent Mn or Ni, the gap in r²SCAN with a U was mostly too narrow, by up to 1.8 eV.", "With spin–orbit coupling a gap in r²SCAN+U is usually too narrow, so it needn't be nearer the real one than the gap without.", "r²SCAN+U can choose the wrong magnetic order, or give one to a crystal that really has none."], "values": {"infrared_active_lines": 15, "strongest_line_cm-1": 557, "its_intensity_km_per_mol": 2086, "total_intensity_km_per_mol": 5957, "highest_polar_longitudinal_frequency_cm-1": 781, "lines": [{"frequency_cm-1": 61, "symmetry": "Ag", "relative_intensity": null, "raman_active": true, "kinetic_energy": "U 89%"}, {"frequency_cm-1": 104, "symmetry": "B2g", "relative_intensity": null, "raman_active": true, "kinetic_energy": "U 68%, O 32%"}, {"frequency_cm-1": 138, "symmetry": "Au", "relative_intensity": null, "raman_active": false, "kinetic_energy": "Ni 62%, O 38%"}, {"frequency_cm-1": 142, "symmetry": "B2u (∥ b)", "relative_intensity": 0, "raman_active": false, "kinetic_energy": "Ni 78%, U 21%"}, {"frequency_cm-1": 164, "symmetry": "B2g", "relative_intensity": null, "raman_active": true, "kinetic_energy": "O 82%, U 18%"}, {"frequency_cm-1": 170, "symmetry": "B1u (∥ c)", "relative_intensity": 0, "raman_active": false, "kinetic_energy": "Ni 90%", "motion": "stretches Ni–O"}, {"frequency_cm-1": 176, "symmetry": "Au", "relative_intensity": null, "raman_active": false, "kinetic_energy": "O 62%, Ni 38%", "motion": "stretches Ni–O"}, {"frequency_cm-1": 188, "symmetry": "B3u (∥ a)", "relative_intensity": 5, "raman_active": false, "kinetic_energy": "Ni 69%, O 21%"}, {"frequency_cm-1": 194, "symmetry": "B3u (∥ a)", "relative_intensity": 9, "raman_active": false, "kinetic_energy": "O 86%"}, {"frequency_cm-1": 217, "symmetry": "B1u (∥ c)", "relative_intensity": 5, "raman_active": false, "kinetic_energy": "O 56%, U 23%, Ni 20%"}, {"frequency_cm-1": 236, "symmetry": "B1g", "relative_intensity": null, "raman_active": true, "kinetic_energy": "O 100%"}, {"frequency_cm-1": 248, "symmetry": "B3g", "relative_intensity": null, "raman_active": true, "kinetic_energy": "U 82%, O 18%"}, {"frequency_cm-1": 248, "symmetry": "B2u (∥ b)", "relative_intensity": 2, "raman_active": false, "kinetic_energy": "Ni 93%"}, {"frequency_cm-1": 270, "symmetry": "B1g", "relative_intensity": null, "raman_active": true, "kinetic_energy": "O 100%", "motion": "stretches Ni–O"}, {"frequency_cm-1": 283, "symmetry": "B3g", "relative_intensity": null, "raman_active": true, "kinetic_energy": "O 96%", "motion": "stretches U–O"}, {"frequency_cm-1": 289, "symmetry": "B3u (∥ a)", "relative_intensity": 4, "raman_active": false, "kinetic_energy": "O 88%"}, {"frequency_cm-1": 289, "symmetry": "B1u (∥ c)", "relative_intensity": 7, "raman_active": false, "kinetic_energy": "Ni 63%, O 32%"}, {"frequency_cm-1": 295, "symmetry": "Ag", "relative_intensity": null, "raman_active": true, "kinetic_energy": "O 89%"}, {"frequency_cm-1": 309, "symmetry": "B2u (∥ b)", "relative_intensity": 51, "raman_active": false, "kinetic_energy": "O 83%", "motion": "stretches Ni–O"}, {"frequency_cm-1": 351, "symmetry": "B2g", "relative_intensity": null, "raman_active": true, "kinetic_energy": "O 100%"}, {"frequency_cm-1": 351, "symmetry": "B3g", "relative_intensity": null, "raman_active": true, "kinetic_energy": "O 86%", "motion": "stretches Ni–O"}, {"frequency_cm-1": 375, "symmetry": "Au", "relative_intensity": null, "raman_active": false, "kinetic_energy": "O 100%"}, {"frequency_cm-1": 411, "symmetry": "Ag", "relative_intensity": null, "raman_active": true, "kinetic_energy": "O 99%", "motion": "stretches U–O"}, {"frequency_cm-1": 412, "symmetry": "B2u (∥ b)", "relative_intensity": 62, "raman_active": false, "kinetic_energy": "O 96%", "motion": "stretches U–O"}, {"frequency_cm-1": 420, "symmetry": "B1u (∥ c)", "relative_intensity": 0, "raman_active": false, "kinetic_energy": "O 93%", "motion": "stretches U–O"}, {"frequency_cm-1": 513, "symmetry": "B2u (∥ b)", "relative_intensity": 4, "raman_active": false, "kinetic_energy": "O 95%", "motion": "stretches Ni–O and U–O"}, {"frequency_cm-1": 522, "symmetry": "B1u (∥ c)", "relative_intensity": 35, "raman_active": false, "kinetic_energy": "O 92%", "motion": "stretches Ni–O and U–O"}, {"frequency_cm-1": 528, "symmetry": "Ag", "relative_intensity": null, "raman_active": true, "kinetic_energy": "O 100%", "motion": "stretches U–O and Ni–O"}, {"frequency_cm-1": 557, "symmetry": "B3u (∥ a)", "relative_intensity": 100, "raman_active": false, "kinetic_energy": "O 88%", "motion": "stretches U–O"}, {"frequency_cm-1": 562, "symmetry": "B2g", "relative_intensity": null, "raman_active": true, "kinetic_energy": "O 86%", "motion": "stretches U–O"}, {"frequency_cm-1": 607, "symmetry": "B3g", "relative_intensity": null, "raman_active": true, "kinetic_energy": "O 99%", "motion": "stretches Ni–O and U–O"}, {"frequency_cm-1": 725, "symmetry": "Ag", "relative_intensity": null, "raman_active": true, "kinetic_energy": "O 100%", "motion": "stretches U–O and Ni–O"}, {"frequency_cm-1": 735, "symmetry": "B1u (∥ c)", "relative_intensity": 0, "raman_active": false, "kinetic_energy": "O 100%", "motion": "stretches U–O"}]}, "structure": {"cell": {"a": 6.489, "b": 6.899, "c": 6.498}, "sites": [["Ni", "4a", 0, 0, 0], ["U", "4e", 0, 0.25, 0.4663], ["O", "8h", 0, 0.0245, 0.6951], ["O", "8i", 0.1975, 0.25, 0.0308]], "relaxed_in": "r²SCAN+U (U = 2.4 eV on Ni and 1 eV on uranium)", "starting_structure": "a calculated one from the Open Quantum Materials Database"}, "ground_state": {"method": "r²SCAN+U", "program": "dft", "energy_above_hull_meV_per_atom": 10, "magnetic_order": "antiferromagnetic"}, "notes_on_the_results": {"notes": ["The Born charges, as means over directions and each element's atoms, are 2.46 for Ni, 6.63 for U and −2.27 for O. A line's dipole needn't follow from the mean Born charges, since their principal values run from 4.19 to 8.41 for U and from −4.12 to −0.83 for O."]}, "run_times": {"this_property": ["r²SCAN+U finite-difference Γ-point phonons with their ground state (24 atoms, 63 k-points, spin-polarised): 38 min on 16 vCPUs (AMD EPYC).", "r²SCAN+U single point with Berry-phase polarisation, 22 runs (24 atoms, 100 k-points, spin-polarised): 2.4 to 4.4 min each on 16 vCPUs (AMD EPYC), summing to 81 min.", "HSE06 single point (24 atoms, 18 k-points, spin-polarised): 3.4 min on 16 vCPUs (AMD EPYC).", "HSE06 DFPT permittivity and Born charges with their ground state (24 atoms, 18 k-points, spin-polarised): 15 min on 32 vCPUs (AMD EPYC).", "Together these used 40 vCPU-hours."]}}